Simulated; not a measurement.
{"formula": "BaY2Ge3O10", "space_group": "P2_1/m", "property": "spin–orbit splittings at the band edges", "method": {"name": "r²SCAN with spin–orbit coupling", "program": "dft", "known_error": "In our tests on 11 semiconductors with no atom heavier than tellurium, r²SCAN's split-off energies were typically 5% under the measured ones (in Carrier and Wei, arXiv:cond-mat/0403409), while its gaps are usually too narrow, and its spin splittings have had only one test against measurement (Sakano et al., arXiv:1205.3005)."}, "notes": ["The bands, and so the gap, were made self-consistent with spin–orbit coupling, with no atom moved.", "The crystal has an inversion, which with time reversal keeps every level twofold, so no band's spins are split.", "Coordinates of k are in the reciprocal axes of the conventional cell.", "The remaining notes are on the crystal's structure and ground state.", "The gap in r²SCAN is typically 20 to 30% too narrow, by our tests."], "values": {"r²SCAN_gap_without_the_coupling_eV": 4.4, "r²SCAN_gap_with_the_coupling_eV": 4.4, "valence_top_at": "zone-boundary point k = (0, 0, 0.5)", "conduction_bottom_at": "Γ", "valence_spin_splitting_meV": 0, "valence_spin_splitting_coefficient_α_eV_Å": 0, "conduction_spin_splitting_meV": 0, "conduction_spin_splitting_coefficient_α_eV_Å": 0}, "structure": {"cell": {"a": 5.599, "b": 12.425, "c": 7.001, "beta": 106.41}, "sites": [["Ba", "2e", 0.2344, 0.25, 0.4879], ["Y", "4f", 0.1518, 0.6012, 0.1758], ["Ge", "2e", 0.4199, 0.25, 0.0246], ["Ge", "4f", 0.3052, 0.5523, 0.7017], ["O", "2e", 0.1202, 0.25, 0.8604], ["O", "2e", 0.6583, 0.25, 0.9119], ["O", "4f", 0.1165, 0.5402, 0.8633], ["O", "4f", 0.1358, 0.6174, 0.4875], ["O", "4f", 0.4318, 0.1384, 0.184], ["O", "4f", 0.4479, 0.0686, 0.6809]], "relaxed_in": "r²SCAN", "starting_structure": "a guess, made by putting other elements into another crystal's structure, and relaxing or resizing it with learned potentials"}, "ground_state": {"method": "r²SCAN", "program": "dft", "energy_above_hull_meV_per_atom": 2, "magnetic_order": "none"}, "notes_on_the_results": {"notes": ["Without the coupling, neither edge is a threefold level that lies clear of the other bands, so no split-off energy is given."]}, "run_times": {"this_property": ["r²SCAN+SOC single point with band energies (32 atoms, 24 k-points, with a search for the band edges over many further k-points): 34 s on 16 vCPUs (AMD EPYC)."]}}